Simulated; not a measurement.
{"formula": "Cr5Os", "space_group": "P4/mmm", "property": "Mössbauer parameters", "of": {"nucleus": "189Os"}, "method": {"name": "r²SCAN", "program": "dft", "known_error": "These runs use the DFT code's usual PAW data, as the ground state did."}, "notes": ["The parameters are for atoms at rest. Velocities are for the γ ray of 36.2 keV. The coupling is eQVzz, for the ground level's tabulated quadrupole moment Q of +860 mb (Stone, IAEA, INDC(NDS)-0833, 2021).", "The hyperfine field rests on the calculated magnetic order, leaves out its orbital and dipolar parts, which can be as large, and isn't given as a value. It has hardly been tested at this nucleus, and may be several times off.", "The isomer shift is against a source of ¹⁸⁹Ir, from the density at the nucleus by a straight line that is fitted to the measured shifts of 5 sites. So few sites, none of them in an alloy, make the known error itself unsure, and three of them are complex ions, which we calculated in salts of our own choice. We haven't compared this nucleus's calculated couplings with measured ones.", "Spin–orbit coupling is left out, which can move the gradients at and beside Os. In our tests it moved some heavy elements' by next to nothing, and Bi's in Bi₂Se₃ by over half.", "The gradients are those of the magnetic state, whose order, uneven filling of the orbitals or slight distortion can give a site a gradient or an asymmetry that the structure's symmetry forbids.", "The remaining notes are on the crystal's structure and ground state.", "r²SCAN puts the magnetic metals Cr, Fe and Co too low in energy beside many of their compounds, so one that has been made can seem unstable, most of all where that element is among its competing phases.", "r²SCAN can give a metal moments that are too large, or that the real one lacks, and can choose the wrong order."], "structure": {"cell": {"a": 2.924, "c": 9.032}, "sites": [["Cr", "1a", 0, 0, 0], ["Cr", "2g", 0, 0, 0.3226], ["Cr", "2h", 0.5, 0.5, 0.1635], ["Os", "1d", 0.5, 0.5, 0.5]], "relaxed_in": "r²SCAN", "starting_structure": "a calculated one from the Alexandria database"}, "values": {"sites": {"Os": {"isomer_shift_mm_per_s": -0.89, "quadrupole_coupling_mm_per_s": 1.97, "Vzz_1e21_V_per_m2": 2.77, "asymmetry": 0, "Vzz_axis": "along c", "contact_hyperfine_field_T": null}}}, "ground_state": {"method": "r²SCAN", "program": "dft", "energy_above_hull_meV_per_atom": 89, "magnetic_order": "ferrimagnetic"}, "notes_on_the_results": {"notes": ["At Os the calculation gives a contact hyperfine field of −97.8 T, counted as positive along the crystal's net spin moment.", "By Löwdin's projections in the DFT code, Os's d orbitals hold 6.98 electrons, and dxy + dx²−y² − (dxz + dyz)/2 − dz² is −0.08, with z along the axis of Vzz. These counts move charge from anions to cations, so they compare only between sites with like neighbours, and to about 0.03 electron. A positive imbalance makes Vzz more positive, but uneven p orbitals, which aren't counted, often outweigh it."]}, "run_times": {"this_property": ["r²SCAN single point with electric field gradients (6 atoms, 5,120 k-points, spin-polarised): 1.7 min on 4 vCPUs (Intel Xeon).", "r²SCAN single point with electric field gradients on a coarser k-mesh as a check (6 atoms, 2,250 k-points, spin-polarised): 3.5 min on 4 vCPUs (Intel Xeon).", "r²SCAN single point (6 atoms, 1,152 k-points, spin-polarised): 52 s on 4 vCPUs (Intel Xeon).", "Together these used 24 vCPU-minutes."]}}